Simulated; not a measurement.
{"formula": "Ca2TiNi3As4", "space_group": "P-4m2", "property": "Bader charges", "method": {"name": "r²SCAN, with Bader's analysis of the density", "program": "our DFT code", "known_error": "In our tests on over 100 crystals, our DFT code's and VASP's mean charges of an element differed by 0.01 e in the median, and by about 0.3 e at most, in perchlorates, where our DFT code's match a calculation with all the electrons."}, "notes": ["Sites are numbered by element in the order of the structure's list, and are given only where an element's atoms differ by 0.05 e or more.", "A Bader charge is not an oxidation state: in a salt it's usually smaller, and in an alloy it also counts how the atoms share the space.", "Our own script averages the atoms' charges, and gives any maximum of the density on a bond between two like atoms of a non-metal or metalloid to those atoms.", "Electrons between the atoms, as in an electride, count as an atom's unless the density has a maximum there."], "caution": "The crystal's structure or ground state is in some doubt; see the notes after the results.", "structure": {"cell": {"a": 4.129, "c": 10.014}, "sites": [["Ca", "2g", 0, 0.5, 0.2685], ["Ti", "1a", 0, 0, 0], ["Ni", "1b", 0.5, 0.5, 0], ["Ni", "2g", 0, 0.5, 0.6157], ["As", "1c", 0.5, 0.5, 0.5], ["As", "1d", 0, 0, 0.5], ["As", "2g", 0, 0.5, 0.856]], "relaxed_in": "r²SCAN", "starting_structure": "a calculated one from the Alexandria database"}, "values": {"mean_charges_e": {"Ca": 1.41, "Ti": 1.35, "Ni": -0.22, "As": -0.88}, "charges_of_unlike_sites_e": {"Ni1": -0.26, "Ni2": -0.2, "As1": -0.47, "As2": -0.46, "As3": -1.29}, "mean_basin_volumes_Å3": {"Ca": 13.3, "Ti": 11.5, "Ni": 14.6, "As": 22.2}}, "ground_state": {"method": "r²SCAN", "program": "our DFT code", "energy_above_hull_meV_per_atom": 62, "magnetic_order": "ferromagnetic", "kind_of_order_is_decided_in_this_method": false}, "notes_on_the_results": {"notes": ["The remaining notes are on the crystal's structure and ground state.", "The magnetic order is undecided, since the lowest states are too close to rank with confidence. DFT often gives a metal weak moments that the real one lacks, so this one's may not be real."]}, "run_times": {"this_property": ["Our DFT code, r²SCAN single point with Bader charges (10 atoms, 576 k-points, spin-polarised): 66 s on 16 vCPUs (AMD EPYC)."]}}